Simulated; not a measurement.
{"formula": "SrZnSnF6", "space_group": "P312", "property": "electric field gradients and quadrupole couplings", "method": {"name": "r²SCAN", "program": "our DFT code", "known_error": "In our tests on 74 crystals, 83 quadrupole couplings of various elements lay typically 10% from the measured ones, and within 25% four times in five, though small ones can be far off."}, "notes": ["The gradients are for atoms at rest. Vzz is the tensor's principal value of largest size. A coupling is the size of eQVzz/h, for the isotope's tabulated quadrupole moment Q (Stone, IAEA, INDC(NDS)-0833, 2021).", "Spin–orbit coupling is left out, which can move the gradients at and beside Sn. In our tests it moved some heavy elements' by next to nothing, and Bi's in Bi₂Se₃ by over half.", "The remaining notes are on the crystal's structure and ground state.", "The gap of a halide in r²SCAN is typically 25 to 35% too narrow, by our tests."], "values": {"sites": {"Sr": {"Vzz_1e21_V_per_m2": 7.85, "asymmetry": 0.0, "isotope": "87Sr", "quadrupole_coupling_size_MHz": 57.9, "highest_NQR_line_MHz": 9.65}, "Zn": {"Vzz_1e21_V_per_m2": 0.38, "asymmetry": 0.0, "Vzz_axis": "along c", "isotope": "67Zn", "quadrupole_coupling_size_MHz": 1.11, "highest_NQR_line_MHz": 0.334}, "Sn": {"Vzz_1e21_V_per_m2": 0.39, "asymmetry": 0.0}, "F": {"Vzz_1e21_V_per_m2": 6.76, "asymmetry": 0.51}}}, "structure": {"cell": {"a": 5.808, "c": 4.974}, "sites": [["Sr", "1a", 0, 0, 0], ["Zn", "1c", "1/3", "2/3", 0], ["Sn", "1f", "2/3", "1/3", 0.5], ["F", "6l", 0.0329, 0.3791, 0.2282]], "relaxed_in": "r²SCAN", "starting_structure": "a calculated one from the Alexandria database"}, "ground_state": {"method": "r²SCAN", "program": "our DFT code", "energy_above_hull_meV_per_atom": 151, "magnetic_order": "none"}, "repeats": [{"of": "a calculation of field gradients", "report": ["Electric field gradients at Zn, by VASP in r²SCAN, for the crystal at rest. Vzz is the tensor's principal value of largest size, in 10²¹ V/m², and η its asymmetry. C_Q is the size of eQVzz/h, for ⁶⁷Zn, which has spin 5/2 and Q = +122 mb. Every atom is held where it was in our DFT code's calculation of the field gradients.", "Zn: Vzz = +0.63 along c and η = 0, so ⁶⁷Zn has C_Q = 1.84 MHz and its highest NQR line at 0.553 MHz.", "Vzz at other sites: Sr +8.38, Sn +0.24, F +6.87.", "Spin–orbit coupling is left out, which can move the gradients at and beside Sn.", "In our tests in r²SCAN, gradients of under 10²¹ V/m² differed between the two codes by 0.09 × 10²¹ or more at one site in ten.", "The number of sites follows from the structure, which the repeat holds, so it isn't checked."]}], "run_times": {"this_property": ["Our DFT code, r²SCAN single point with electric field gradients (9 atoms, 324 k-points): 12 s on 4 vCPUs (AMD EPYC)."]}}